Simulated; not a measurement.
{"formula": "NpCm2O6", "space_group": "P-3m1", "property": "magnetic ground state among collinear orders", "method": {"name": "r²SCAN+U (U = 1 eV on Np)", "program": "dft", "known_error": "Our tests don't give its error for the magnetic order of a compound of Np or Pu, and it can choose the wrong order, or give one to a crystal that really has none."}, "notes": ["The moments are spins alone, and a site's is that within a sphere whose radius is about 0.4 of its atom's shortest bond.", "A label such as O1 counts that element's sites, in the structure's order.", "The values with spin–orbit coupling rest on a further run, with no atom moved and the spins started along c. All the others leave it out. A small change in an actinide's spin doesn't show that the coupling matters little.", "The polarisation is averaged over about 0.1 eV.", "One compound that might be among its lowest competing phases, Np₄Cm₆O₁₉ (structure by analogy, space group Cm, with 29 atoms in its primitive cell), went uncalculated, so the energy above the hull may be too low.", "Nearly all the compounds of Cm from which the hull is built are copies of like elements' compounds, so a missing competing phase is likelier than usual.", "The moments on neptunium are the spins alone, without the orbital moment, which opposes the spin and is usually as large or larger. The real moments on neptunium, and their order, may be quite different, or they may vanish."], "caution": "Some of these results are doubtful; see the notes after them.", "structure": {"cell": {"a": 3.891, "c": 9.153}, "sites": [["Np", "1a", 0, 0, 0], ["Cm", "2d", "1/3", "2/3", 0.3333], ["O", "2c", 0, 0, 0.2274], ["O", "2d", "1/3", "2/3", 0.0676], ["O", "2d", "1/3", "2/3", 0.59]], "relaxed_in": "r²SCAN+U (U = 1 eV on Np)", "starting_structure": "a guess, made by putting other elements into another crystal's structure, with its cell estimated from like compounds, by learned potentials and a fit to DFT's volumes"}, "values": {"magnetic_order": "ferromagnetic", "kind_of_order_is_decided_in_this_method": false, "net_moment_μB_per_formula_unit": 15.0, "magnetisation_T": 1.46, "site_moments_μB": {"Np": 1.82, "Cm": 6.17, "O1": -0.12, "O2": -0.08, "O3": -0.07}, "spin_polarisation_at_fermi_level_percent": 100, "whole_band_gap_of_the_insulating_spin_eV": 3.12, "with_spin_orbit": {"sizes_of_spin_moments_μB": {"Np": 1.72, "Cm": 5.95}, "net_spin_moment_μB_per_formula_unit": 14.56}, "without_it_on_the_same_k_points": {"sizes_of_spin_moments_μB": {"Np": 1.83, "Cm": 6.16}, "net_spin_moment_μB_per_formula_unit": 15.0}, "list_of_orders": [{"order": "parallel spins", "energy_meV_per_magnetic_atom": 0}, {"order": "spins opposed in none of the Cm–Np pairs at 3.78 Å and all of the Cm–Cm pairs at 3.78 Å", "energy_meV_per_magnetic_atom": 2.9}, {"order": "spins opposed in half of the Cm–Np pairs at 3.78 Å and none of the Cm–Cm pairs at 3.78 Å", "energy_meV_per_magnetic_atom": 12.2}, {"order": "Cm opposed to Np (spins opposed in all of the Cm–Np pairs at 3.78 Å and none of the Cm–Cm pairs at 3.78 Å)", "energy_meV_per_magnetic_atom": 23}]}, "ground_state": {"method": "r²SCAN+U", "program": "dft", "energy_above_hull_meV_per_atom": 0}, "notes_on_the_results": {"notes": ["By their coarse meshes of k-points, the list's energies can be several meV off.", "The magnetic order is undecided, since the lowest states are too close to rank with confidence. One of them has opposed spins and no net moment, and the values are for another.", "This is the lowest state found from 20 collinear starts. The list's distances and energies, per Np or Cm atom, are from rougher runs with fewer k-points, on the structure relaxed from parallel spins. With the two compared states relaxed and with the full k-points, the best other state lies 2.8 meV per Np or Cm atom higher. The list leaves out further states, from +14.6 up.", "An order of the f orbitals strains the crystal by up to 0.8% and shifts atoms by up to 0.02 Å, which is averaged out in the structure that is given. Before that averaging, Np has 8 O (2 at 2.08, 4 at 2.32 and 2 at 2.36 Å).", "The electrons with a U may settle in several states, and this is the lowest that a search found in this cell. The orbitals with a U have less symmetry than the starting structure, and the atoms were free to follow. A run that starts from free atoms' orbitals, with high parallel spins, ends instead in another metallic state. Before DFT's relaxation, which may have begun from a structure that a learned potential had relaxed, that lies 5 meV per atom above the lowest state that a search of the orbitals finds.", "It is a half-metal, with its gap in the minority spin.", "The crystal comes out as a metal with its U, which suits insulators: a U favours moments, and an order of charges or orbitals that would open a gap can be missed."]}}